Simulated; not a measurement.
{"material": "Li2Ca", "space_group": "P6_3/mmc (194)", "method": "Plane-wave PAW DFT in our DFT code, on a perfect, fully ordered crystal, which may really be disordered, or stable only at another pressure or temperature. The main method, r²SCAN, relaxed it at 0 K within its space group, and searched its primitive cell for a lower electronic or magnetic state. Its Fermi surface is in r²SCAN, PBEsol, LAK (the meta-GGA of Lebeda, Aschebrock and Kümmel) and HSE06, all from that structure and any moments, with no further search. Spin–orbit coupling is left out unless it's named. The interpolated bands were cut into sheets at a row of energies, for a thermal mean at 295 K, and Chambers's formula was summed over the electrons' semiclassical orbits on them, without magnetic breakdown. Except in any section on phonons, the scattering isn't calculated. Every state is assumed to have either the same mean free path λ or the same relaxation time, whose size then cancels from the weak-field Hall coefficient. In r²SCAN, PBEsol, LAK and HSE06 the sheets are the program's coarser ones, since the run with the usual ones failed. The Hall tensors for assumed scattering in r²SCAN, PBEsol, LAK and HSE06, at 295 K, and any bands' parts of them, come instead from further runs, in which our own code summed the weak-field limit of Chambers's formula over the sheets' triangles, with no orbits. Those sheets were cut at the usual accuracy, though in PBEsol and LAK without the program's optional refinement.", "definitions": "The Hall tensor R is that of E = (R B) × J, and is negative for electrons. Its mean is a third of its trace. The Hall density is 1/|eR|, from that mean, and counts the carriers only for a single round pocket. ρλ is the resistivity times an equal path, and its mean is that of the mean conductivity. The Hall mobility is the size of the mean R over the mean resistivity, so in an anisotropic metal it mixes directions. It's left out where the anisotropy is extreme, or puts it above the mobility for every choice of axes. The ballistic conductance is per area of the named plane. x lies along a, y in the plane of a and b, and z at right angles to both.", "tests": "Our tests, as shares of a Hall tensor's largest component (or of 0.5e-10 m³/C, if that is more), for assumed scattering: in the main method, finer meshes and sheets moved about 4,000 metals' tensors at 0 K by a median 0.3%, about one in 100 by over 10%, and the worst by 56%. Our own sum over the triangles stands in for the orbits where the usual sheets failed, where ρλ differs over tenfold between directions, or where the tensors at 0 and 295 K lie very far apart. In PBEsol, VASP with BoltzTraP2 repeated 131 cells of up to 8 atoms within a median 2.5% for equal paths and 5% for equal times, though a tenth were over about 20% off, and the worst 73%. The finer settings moved the mean transverse magnetoresistance at 100 T nm by a median 0.3% of itself and up to 20%, where it's over 0.001%. HSE06's k-mesh is twice as coarse as the others', and neither it nor the phonons' meshes were tested.", "lab_check": "Our Hall coefficients missed their lab check, which was fixed beforehand for equal paths. In 15 nonmagnetic compounds at room temperature, two of them silicides and none an aluminide, the main method's differed from the measured ones by a median 59%, with one sign wrong, and 5 of 14 elements' signs were wrong too. For equal times the compounds' differed by 57%, with no sign wrong. With the phonons' own scattering they differed by 39%, with no sign wrong, in the 14 that gave a value. Most of the measurements are of films or were read off figures, and three doubtful ones were left out. Other studies of three of our worst misses, which we looked for only afterwards, differ from those used by up to tenfold and lie nearer to ours, so these figures may overstate our errors up to twofold.", "series": ["Crystals in P6_3/mmc with 4 Ca and 2+6 X in the primitive cell: Hall coefficients"], "doubts": ["Some of these results are doubtful; see the notes after them."], "with_the_phonons'_scattering": "Its phonons weren't calculated, so its stability is unchecked too.", "Hall_coefficient_at_295_K_for_assumed_scattering_1e-10_m3_C": {"r²SCAN": {"equal_mean_free_paths": {"field along a": 0.383, "field along c": -1.81, "mean": -0.347}, "equal_relaxation_times": {"field along a": -2.68, "field along c": -2.67, "mean": -2.68}}, "PBEsol": {"equal_mean_free_paths": {"field along a": 0.878, "field along c": -1.58, "mean": 0.06}, "equal_relaxation_times": {"field along a": -1.73, "field along c": -1.67, "mean": -1.71}}, "LAK": {"equal_mean_free_paths": {"field along a": 0.153, "field along c": -1.8, "mean": -0.498}, "equal_relaxation_times": {"field along a": -2.7, "field along c": -2.75, "mean": -2.71}}, "HSE06": {"equal_mean_free_paths": {"field along a": -0.26, "field along c": -1.69, "mean": -0.735}, "equal_relaxation_times": {"field along a": -2.5, "field along c": -2.46, "mean": -2.48}}}, "its_mean_for_equal_paths": {"sign": "The methods disagree on its sign.", "range_across_methods_1e-10_m3_C": 0.795, "as_percent_of_their_mean_size": 190.0, "equal_times_give_the_opposite_sign_in": ["PBEsol"]}, "from_that_mean": {"r²SCAN": {"sign": "as of electrons", "Hall_density_1e22_per_cm3": 18.0, "Hall_density_per_atom": 5.11, "Hall_mobility_for_each_nm_of_path_cm2_V_s": 0.256}, "LAK": {"sign": "as of electrons", "Hall_density_1e22_per_cm3": 12.5, "Hall_density_per_atom": 3.57, "Hall_mobility_for_each_nm_of_path_cm2_V_s": 0.37}, "HSE06": {"sign": "as of electrons", "Hall_density_1e22_per_cm3": 8.49, "Hall_density_per_atom": 2.41, "Hall_mobility_for_each_nm_of_path_cm2_V_s": 0.578}}, "by_band_in_r²SCAN_for_equal_paths": {"about": "The bands near the Fermi level, upwards in energy, but for those with next to no part. Two that a screw axis sticks together on a face of the zone count as one.", "bands": [{"percent_of_the_conductivity": 0.4, "part_of_the_mean_Hall_coefficient_1e-10_m3_C": 0.141}, {"percent_of_the_conductivity": 8.8, "part_of_the_mean_Hall_coefficient_1e-10_m3_C": 0.994}, {"percent_of_the_conductivity": 38.0, "part_of_the_mean_Hall_coefficient_1e-10_m3_C": 3.15}, {"percent_of_the_conductivity": 52.4, "part_of_the_mean_Hall_coefficient_1e-10_m3_C": -4.44}, {"percent_of_the_conductivity": 0.5, "part_of_the_mean_Hall_coefficient_1e-10_m3_C": -0.187}]}, "magnetoresistance": {"about": "The rise of the resistivity in a field, in % and to no finer than 0.001, for equal paths. It depends only on the field times the path. A mean is over fields and currents along x, y and z. These values have no lab check.", "transverse_mean": {"r²SCAN": {"100 T nm": 7.5, "1000 T nm": 110.0}, "PBEsol": {"100 T nm": 7.4, "1000 T nm": 110.0}, "LAK": {"100 T nm": 7.4, "1000 T nm": 110.0}, "HSE06": {"100 T nm": 8.0, "1000 T nm": 110.0}}, "longitudinal_mean": {"r²SCAN": {"100 T nm": 3.8, "1000 T nm": 42.0}, "PBEsol": {"100 T nm": 3.7, "1000 T nm": 40.0}, "LAK": {"100 T nm": 3.9, "1000 T nm": 44.0}, "HSE06": {"100 T nm": 4.3, "1000 T nm": 47.0}}, "in_r²SCAN_at_100_T_nm": {"field along x": {"current along x": 3.5, "current along y": 6.6, "current along z": 6.9}, "field along y": {"current along x": 6.5, "current along y": 3.9, "current along z": 6.9}, "field along z": {"current along x": 8.8, "current along y": 8.8, "current along z": 4.0}}}, "Fermi_surface": {"r²SCAN": {"rho_lambda_1e-16_ohm_m2": {"along a": 12.1, "along c": 17.8, "mean": 13.6}, "mean_speed_1e5_m_s": 6.8, "ballistic_conductance_1e15_S_m2": {"(0001)": 0.455, "(10-10)": 0.581, "(11-20)": 0.594, "(10-11)": 0.569}}, "PBEsol": {"rho_lambda_1e-16_ohm_m2": {"along a": 12.1, "along c": 20.7, "mean": 14.1}, "mean_speed_1e5_m_s": 5.98, "ballistic_conductance_1e15_S_m2": {"(0001)": 0.41, "(10-10)": 0.571, "(11-20)": 0.585, "(10-11)": 0.553}}, "LAK": {"rho_lambda_1e-16_ohm_m2": {"along a": 12.3, "along c": 16.7, "mean": 13.5}, "mean_speed_1e5_m_s": 7.09, "ballistic_conductance_1e15_S_m2": {"(0001)": 0.475, "(10-10)": 0.579, "(11-20)": 0.591, "(10-11)": 0.57}}, "HSE06": {"rho_lambda_1e-16_ohm_m2": {"along a": 11.7, "along c": 15.6, "mean": 12.7}, "mean_speed_1e5_m_s": 8.09, "ballistic_conductance_1e15_S_m2": {"(0001)": 0.509, "(10-10)": 0.611, "(11-20)": 0.623, "(10-11)": 0.603}}}, "at_0_K": {"Hall_coefficient_1e-10_m3_C": {"r²SCAN": {"equal_mean_free_paths": {"field along a": 0.839, "field along c": -1.69, "mean": -0.004}, "equal_relaxation_times": {"field along a": -2.65, "field along c": -2.75, "mean": -2.68}}}, "largest_change_of_a_component_with_finer_meshes_and_sheets_in_r²SCAN": {"equal_mean_free_paths": {"1e-10_m3_C": 0.003, "percent_of_the_largest_component": 0.2}, "equal_relaxation_times": {"1e-10_m3_C": 0.003, "percent_of_the_largest_component": 0.1}}}, "copper_calculated_likewise": {"Hall_coefficient_at_295_K_1e-10_m3_C": {"with_the_phonons'_scattering": {"r²SCAN": -0.399, "PBEsol": -0.389, "RPBE": -0.477}, "equal_mean_free_paths": {"r²SCAN": -0.357, "PBEsol": -0.358, "LAK": -0.35, "HSE06": -0.375}, "equal_relaxation_times": {"r²SCAN": -0.452, "PBEsol": -0.453, "LAK": -0.444, "HSE06": -0.472}}, "transverse_magnetoresistance_at_100_T_nm_percent": {"r²SCAN": 0.027, "PBEsol": 0.027, "LAK": 0.027, "HSE06": 0.028}}, "structure_in_r²SCAN": {"conventional_cell": {"lengths_A": [6.2355, 6.2355, 10.1367], "angles_deg": [90.0, 90.0, 120.0]}, "primitive_vectors_A": [[6.2355, 0.0, 0.0], [-3.1178, 5.4001, 0.0], [0.0, 0.0, 10.1367]], "fractional_sites": [["Li", 0.0, 0.0, 0.0], ["Li", 0.0, 0.0, 0.5], ["Li", 0.1676, 0.3353, 0.25], ["Li", 0.6647, 0.8324, 0.25], ["Li", 0.1676, 0.8324, 0.25], ["Li", 0.8324, 0.6647, 0.75], ["Li", 0.3353, 0.1676, 0.75], ["Li", 0.8324, 0.1676, 0.75], ["Ca", 0.3333, 0.6667, 0.5623], ["Ca", 0.6667, 0.3333, 0.0623], ["Ca", 0.6667, 0.3333, 0.4377], ["Ca", 0.3333, 0.6667, 0.9377]]}, "notes_on_the_results": {"doubts": ["In HSE06 the program warned of a possible lower state, with a gap or unpaired spins, though true metals can get that warning too. None was searched for.", "For a field along at least one axis, the Hall coefficient's sign depends on the scattering.", "In r²SCAN its bands' parts of the mean Hall coefficient for equal paths nearly cancel, so unequal scattering could change even its sign."]}, "run_times": ["r²SCAN relaxation of the crystal, with a search for lower electronic states, in our DFT code (12 atoms): 93 s on 32 vCPUs (Intel Xeon).", "r²SCAN Fermi sheets at 295 K, with their orbits in a magnetic field, in our DFT code, in which at least one calculation stopped for want of memory, 2 runs: 18 to 142 s each on 16 vCPUs (AMD EPYC, Intel Xeon).", "r²SCAN Fermi sheets at 295 K, with their orbits in a magnetic field, in our DFT code, in which at least one calculation stopped for want of memory: 76 s on 32 vCPUs (AMD EPYC 9755).", "r²SCAN Fermi sheets at 295 K, with their orbits in a magnetic field, in our DFT code (12 atoms): 284 s on 32 vCPUs (Intel Xeon).", "r²SCAN Fermi sheets at 0 K, with their orbits in a magnetic field, in our DFT code, 2 runs (12 atoms): 83 to 153 s each on 16 vCPUs (Intel Xeon).", "PBEsol Fermi sheets at 295 K, with their orbits in a magnetic field, in our DFT code, in which at least one calculation stopped for want of memory, 2 runs: 44 to 97 s each on 16 vCPUs (AMD EPYC, Intel Xeon).", "PBEsol Fermi sheets at 295 K, with their orbits in a magnetic field, in our DFT code, in which at least one calculation stopped for want of memory: 45 s on 32 vCPUs (AMD EPYC).", "PBEsol Fermi sheets at 295 K, with their orbits in a magnetic field, in our DFT code (12 atoms): 174 s on 32 vCPUs (AMD EPYC).", "LAK Fermi sheets at 295 K, with their orbits in a magnetic field, in our DFT code, in which at least one calculation stopped for want of memory, 2 runs: 37 to 38 s each on 16 vCPUs (Intel Xeon).", "LAK Fermi sheets at 295 K, with their orbits in a magnetic field, in our DFT code, in which at least one calculation stopped for want of memory: 43 s on 32 vCPUs (AMD EPYC).", "LAK Fermi sheets at 295 K, with their orbits in a magnetic field, in our DFT code (12 atoms): 251 s on 32 vCPUs (AMD EPYC).", "HSE06 Fermi sheets at 295 K, with their orbits in a magnetic field, in our DFT code, in which at least one calculation stopped for want of memory, 2 runs: 35 to 111 s each on 16 vCPUs (Intel Xeon).", "HSE06 Fermi sheets at 295 K, with their orbits in a magnetic field, in our DFT code, in which at least one calculation stopped for want of memory: 25 s on 32 vCPUs (AMD EPYC).", "HSE06 Fermi sheets at 295 K, with their orbits in a magnetic field, in our DFT code (12 atoms): 273 s on 32 vCPUs (AMD EPYC).", "r²SCAN Fermi sheets at 295 K, for the sum over their triangles, in our DFT code, in which at least one calculation stopped for want of memory: 70 s on 16 vCPUs (Intel Xeon).", "r²SCAN Fermi sheets at 295 K, for the sum over their triangles, in our DFT code (12 atoms): 591 s on 32 vCPUs (AMD EPYC).", "PBEsol Fermi sheets at 295 K, for the sum over their triangles, in our DFT code, in which at least one calculation stopped for want of memory: 76 s on 16 vCPUs (AMD EPYC).", "PBEsol Fermi sheets at 295 K, for the sum over their triangles, in our DFT code (12 atoms): 78 s on 32 vCPUs (Intel Xeon).", "LAK Fermi sheets at 295 K, for the sum over their triangles, in our DFT code, in which at least one calculation stopped for want of memory: 59 s on 16 vCPUs (AMD EPYC).", "LAK Fermi sheets at 295 K, for the sum over their triangles, in our DFT code (12 atoms): 105 s on 32 vCPUs (AMD EPYC).", "HSE06 Fermi sheets at 295 K, for the sum over their triangles, in our DFT code, in which at least one calculation stopped for want of memory, 2 runs: 80 to 104 s each on 16 vCPUs (AMD EPYC).", "HSE06 Fermi sheets at 295 K, for the sum over their triangles, in our DFT code, in which at least one calculation stopped for want of memory, 2 runs: 62 to 64 s each on 32 vCPUs (AMD EPYC).", "HSE06 Fermi sheets at 295 K, for the sum over their triangles, in our DFT code, 2 runs (12 atoms): 65 to 1,103 s each on 32 vCPUs (AMD EPYC)."]}